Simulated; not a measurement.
{"formula": "ZnNiOS", "space_group": "P6_3mc", "property": "band gap and magnetic moments under pressure", "method": {"name": "r²SCAN, from cells of slightly less and more volume with the shape and atoms relaxed, at 0 K", "program": "dft", "known_error": "In our tests of r²SCAN on nine mostly stiff crystals without moments, the gap's dE/d ln V was on average 1.0 eV from the measured one and its dE/dP 7 meV per GPa, though a soft crystal's error per GPa can be many times that, and those tests say nothing of a magnet's slopes."}, "notes": ["The remaining notes are on the crystal's structure and ground state.", "A non-collinear magnetic order, of which none was calculated, may be lower.", "r²SCAN can choose the wrong magnetic order, or give one to a crystal that really has none."], "caution": "Some of these results are doubtful; see the notes after them.", "structure": {"cell": {"a": 3.377, "c": 11.082}, "sites": [["Zn", "2a", 0, 0, 0], ["Ni", "2b", "1/3", "2/3", 0.241], ["O", "2a", 0, 0, 0.1679], ["S", "2b", "1/3", "2/3", 0.8838]], "relaxed_in": "r²SCAN", "starting_structure": "a calculated one from the Open Quantum Materials Database"}, "values": {"gap_slope_with_pressure_meV_per_GPa": -5.2, "gap_slope_with_log_volume_eV": 0.59, "least_direct_gap_slope_with_log_volume_eV": 0.58, "log_moment_slope_with_log_volume": 0.16, "hydrostatic_bulk_modulus_GPa": 113}, "ground_state": {"method": "r²SCAN", "program": "dft", "energy_above_hull_meV_per_atom": 264, "band_gap_eV": 1.56, "magnetic_order": "antiferromagnetic"}, "notes_on_the_results": {"notes": ["With 2% less and more volume (steps of 0.02 in ln V), and the shape and atoms relaxed, in the same magnetic order, the pressure changes by +2.35 and −2.16 GPa, which is a bulk modulus of 113 GPa. Each 1% of volume changes a by 0.39% and c by 0.23%.", "The r²SCAN gap changes by −14 meV when squeezed and by +9 meV when stretched, so dE/d ln V is 0.59 eV and dE/dP is −5.2 meV per GPa.", "The least direct gap changes by −15 meV when squeezed and by +9 meV when stretched, so its dE/d ln V is 0.58 eV and its dE/dP is −5.1 meV per GPa. The two sides differ, so that slope is rough.", "The integral of the spin density's size, which is 0.46 μB per atom, changes by −0.33% when squeezed and by +0.30% when stretched, so d ln m/d ln V is 0.16.", "A slope of under 1 eV in the volume is within the method's error, so even its sign is unsure.", "The remaining notes are on the crystal's structure and ground state.", "In its magnetic order, a distortion strains the crystal by up to 0.2% and shifts atoms by up to 0.01 Å, which is averaged out in the structure that is given.", "Without a U, the gap in r²SCAN of a compound with moments on an open d shell can be several times too narrow."]}, "run_times": {"this_property": ["r²SCAN relaxation in a fixed cell, 6 runs (32 atoms, 100 k-points, spin-polarised): from 43 s (1 step) to 94 s (4 steps) on 16 vCPUs, summing to 7.0 min.", "r²SCAN single point with band energies, 3 runs (32 atoms, 100 k-points, bands at 30 k-points, spin-polarised): 57 to 61 s each on 16 vCPUs (AMD EPYC), summing to 2.9 min.", "Together these used 2.7 vCPU-hours."]}}